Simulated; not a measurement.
{"formula": "Cu3TaTe4", "space_group": "P-43m", "property": "second-order optical susceptibility", "method": {"name": "r²SCAN perturbation theory to third order, for the electrons at low frequency with the ions held, on the structure from r²SCAN+rVV10", "program": "The DFT code, with our own scripts for the figures over directions", "known_error": "In our tests on CdTe, ZnGeP₂, GaAs and ZnO, whose gaps in r²SCAN are under 1.5 eV, the largest entries were 1.2, 1.2, 1.35 and 3.2 times those measured with infrared light (ZnO's by Zu et al., arXiv:2304.14532), and a smaller entry was far rougher."}, "notes": ["The response has local fields but no excitons, and keeps r²SCAN's own gap, which is about 1.3 eV on its k-mesh, though a mesh can miss the band edges.", "d is half of χ⁽²⁾, in Voigt's notation with x, y and z along a, b and c. Symmetry, and Kleinman's at low frequency, gives the entries that aren't listed, and all change sign in the inverted crystal.", "A powder's d is Kurtz and Perry's root mean square over orientations, which ignores phase matching. The largest d is a size, without its sign.", "Copper's filled 3d levels lie too high in r²SCAN, which often makes the gap far too narrow, so the electrons' response may be several times too large.", "A direction in square brackets is a lattice vector's.", "The values leave out spin–orbit coupling.", "The remaining notes are on the crystal's structure and ground state.", "r²SCAN+rVV10 puts Cu's and Ag's filled d levels too high, so such a compound's gap is typically 0.6 to 1.1 eV too narrow, and can close."], "structure": {"cell": {"a": 5.903}, "sites": [["Cu", "3c", 0, 0.5, 0.5], ["Ta", "1b", 0.5, 0.5, 0.5], ["Te", "4e", 0.2409, 0.2409, 0.2409]], "relaxed_in": "r²SCAN+rVV10", "starting_structure": "a calculated one from the Materials Project"}, "values": {"powder_d_pm_per_V": 22.9, "largest_d_with_pump_and_harmonic_polarised_alike_pm_per_V": 31.3, "light_polarised_for_that_d": "along [111]", "d_pm_per_V": {"d14": -27.1}, "refractive_index": 2.974, "miller_ratio_pm_per_V": 0.047}, "ground_state": {"method": "r²SCAN+rVV10", "program": "dft", "energy_above_hull_meV_per_atom": 0, "magnetic_order": "none"}, "notes_on_the_results": {"notes": ["Miller's ratio is the powder's d over the cube of the mean linear susceptibility. The run bounds its own numerical error at 0.22 pm/V in an entry of d."]}, "run_times": {"this_property": ["r²SCAN DFPT Raman tensors and χ⁽²⁾ with their ground state (8 atoms, 4×4×4 k-mesh, further k-points of its own for the field's response): 34 s on 16 vCPUs (AMD EPYC)."]}}